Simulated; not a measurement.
{"formula": "Ca4TiN4", "space_group": "P-1", "property": "point defect", "of": {"defect": "Nb on Ti's site"}, "method": {"name": "r²SCAN supercell at one k-point, searched from several starting structures in PBEsol, relaxed in VASP, given its energies by single points in our DFT code, corrected for its size, and set against HSE06's band edges", "program": "VASP 6.6.1 for the supercells' structures, with our DFT code for their energies, our DFT code for the band edges and the permittivity, and pydefect 0.10.1 for the correction", "known_error": "Twenty donors' levels were 0.15 eV from measured ones on average, but the seven deeper than 0.1 eV were 0.4 off and the worst 1.4; formation energies were 0.5 eV off for Schottky and Frenkel pairs, nearly all in halides, and a like calculation of neutral oxygen vacancies was 0.8 eV off. All those tests but the oxygen vacancies' had VASP's energies for the supercells, and not our DFT code's. The cells weren't relaxed again in our DFT code, which would usually change the energies only slightly."}, "notes": ["Charges from +1 to −1 were calculated, in a supercell of 54 atoms whose images lie 9.8 Å apart. There, at one mean-value k-point, away from Γ, VASP relaxed ten defect structures with PBEsol, and then, with r²SCAN, the best at each charge that the defect held. A relaxation stops, often at its first step in the second functional, once it is predicted to gain under 4 meV more in the first or 8 meV in the second, and that gain is counted. One that runs out of steps may have up to 50 meV left. The size correction (after Kumagai and Oba) uses a static permittivity of 14.0 to 18.1 by axis.", "The remaining notes are on the crystal's structure and ground state.", "The gap in r²SCAN is typically 20 to 30% too narrow, by our tests."], "caution": "Some of these results are doubtful; see the notes after them.", "structure": {"cell": {"a": 5.972, "b": 6.009, "c": 8.957, "alpha": 71.69, "beta": 79.55, "gamma": 67.97}, "sites": [["Ca", "2i", 0.2287, 0.4204, 0.3231], ["Ca", "2i", 0.2358, 0.9543, 0.1063], ["Ca", "2i", 0.2611, 0.7703, 0.5189], ["Ca", "2i", 0.2706, 0.5191, 0.9274], ["Ti", "2i", 0.284, 0.1523, 0.7435], ["N", "2i", 0.0294, 0.2916, 0.8898], ["N", "2i", 0.1186, 0.1674, 0.5718], ["N", "2i", 0.482, 0.3649, 0.696], ["N", "2i", 0.487, 0.824, 0.8639]], "relaxed_in": "r²SCAN", "starting_structure": "a measured one from the Crystallography Open Database"}, "values": {"host_band_gap_eV": 2.48, "stable_charges": [1, 0], "further_charges_may_be_stable": true, "transition_levels": [{"charges": "+1/0", "above_valence_band_eV": null, "below_conduction_band_eV": null}], "formation_energy_with_fermi_level_at_valence_band_top_eV": {"+1": -2.18, "0": null}, "formation_energy_with_fermi_level_in_mid_gap_eV": -0.94, "growth_for_these_energies": {"favours_the_defect": "most", "chemical_potentials_from_elements_at_0_K_eV": {"Nb": -0.2, "Ti": -1.13}, "in_equilibrium_with": ["solid Ca₄NbN₄ (structure by analogy)"]}}, "ground_state": {"method": "r²SCAN", "program": "our DFT code", "energy_above_hull_meV_per_atom": 0, "magnetic_order": "none"}, "notes_on_the_results": {"notes": ["Aligned by the mean electrostatic potential, HSE06's valence-band top lies 0.46 eV below r²SCAN's, and its conduction-band bottom 0.10 eV above r²SCAN's, whose gap is 1.93 eV with the supercell's settings. Unless it is said below, a deep level stays put while those edges move, so its depth changes by that edge's shift.", "The formation energies and levels are from single points in our DFT code with r²SCAN, at the same k-point, on the structures that VASP relaxed: the perfect cell's and the defect's at charges of +1 and 0. The elements' energies are our DFT code's too, as the chemical potentials are. The structures, the spins, the orbitals that decide which states count, the trapped electron's binding and the band masses are VASP's. So are r²SCAN's own gap and band edges above.", "The level (+1/0) isn't settled: at a charge of 0, the search for a trapped electron found only one that has at most a quarter of its orbital on any one atom, and whose depth this method can't give. It isn't known whether the defect can turn negative.", "At a charge of +1, it has 4 N at 1.97 Å, where Ti had 4 N at 1.93 to 1.97 Å.", "Where Nb has a partly filled d or f shell, its levels are less sure, since r²SCAN misplaces such a shell. At a charge of −1 the extra electrons spread widely from each of the search's usual starting structures that settled in PBEsol, whose conduction band lies too low. So four distorted starting structures were relaxed again at a k-point where that band lies 0.13 eV higher. None gave a settled structure with those electrons localised in the gap. A DX centre isn't ruled out.", "These further numbers aren't settled. A state at a charge of 0 isn't counted, since a carrier might trap itself more deeply. If it is counted, then by r²SCAN's own states, at +1 and 0, (+1/0) lies 0.13 eV below the conduction-band bottom. At a charge of 0 the search for a trapped electron found one that is bound by 0.13 eV, but only 16% of it lies on its leading atom. The distortion that traps the electron costs 0.81 eV, so that its light would peak at 1.54 eV.", "These numbers aren't settled, and are only for information. With the Fermi level at the valence-band top, the formation energy came out at 0.28 eV or less at a charge of 0. A bound isn't a run's energy, but that of the next charge with a weakly bound carrier added.", "N₂ is taken as no richer than at 1000 K and 1 bar, and all else is at 0 K. With the Fermi level less than 2.18 eV above the valence-band top its energy is below zero, so it would form until it had pushed the Fermi level back.", "Only the nearest neighbours are listed, so longer bonds may be left out. HSE06 often makes so wide a gap too narrow, by a few tenths of an eV or, in the widest, by over 2 eV, so levels may lie further from one edge or both than is given, and one just inside the true gap may be missed. The edges' error also passes into the formation energies of charged states, and of those with a shallow or localised carrier."]}, "run_times": {"this_property": ["Our DFT code, r²SCAN single point, 4 runs: from 10 s (18 atoms, 32 k-points) to 34 s (54 atoms, 1 k-point, spin-polarised) on 4 vCPUs, summing to 68 s.", "Our DFT code, HSE06 single point (18 atoms, 32 k-points): 2.0 min on 16 vCPUs (AMD EPYC).", "Our DFT code, r²SCAN single point with band energies (18 atoms, 75 k-points, bands at 4 k-points): 7 s on 16 vCPUs (AMD EPYC).", "Our DFT code, r²SCAN DFPT Γ-point phonons, permittivity and Born charges with their ground state (18 atoms, 60 k-points, further k-points of its own for the field's response): 84 s on 16 vCPUs (AMD EPYC).", "pydefect, finite-size charge corrections, 13 runs: 1 to 3 s each on 4 vCPUs, summing to 28 s.", "Its runs, timed or not, include those on the perfect crystal, and any on an element, but not those behind its hull of competing phases."]}}